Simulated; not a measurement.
{"formula": "YPd7Si2", "space_group": "I4/mmm", "property": "orbital make-up of the electronic states", "method": {"name": "r²SCAN, with Löwdin's projections of the states", "program": "our DFT code", "known_error": "In our tests on 61 crystals, our DFT code and VASP agreed within 0.05 eV on a centre and 1 point on a share nine times in ten, but another choice of orbitals often changes a share by 10 to 60% of itself, and typically moves a centre by 0.1 eV, or by 0.3 for an early metal's d and 0.7 for a metal's p."}, "notes": ["Our DFT code projects the states on free atoms' orbitals, made orthogonal by Löwdin's method, and our own script averages over energy, so counts and shares are approximate.", "A shell's centre is the mean energy of the middle 80% of its filled states, over all its element's atoms, and its marks are the means around their 10% and 90% points. Its count includes its share of the bonds, so a formally empty shell has one too.", "Energies are from the Fermi level, and states are counted down to −12 eV, or −17 for Y 4d and Si 3p. A shell may have gaps between its marks, so its centre is a mean and needn't be a level. Weight in a distant band can pull a mark far out, and the centre too.", "Densities of states are of both spins, and are converged to about 5%, except beside narrow peaks and in dips. Those at the Fermi level are averaged over about 0.1 eV, so beside a steep edge they take in its tail.", "The rest of the states lies in shells that aren't named, such as most elements' outer s, or in no orbital, as between the atoms. Most metals' empty p shells aren't projected on, so their neighbours' counts and shares take in part of that weight.", "The d shell of Y is wide enough to take in part of the neighbours' states, so its weight in the filled states and at the Fermi level can be too high."], "values": {"filled_shells": {"Y 4d": {"electrons_per_atom": 2.0, "centre_eV": -3.01, "lower_mark_eV": -4.9, "upper_mark_eV": -0.7}, "Pd 4d": {"electrons_per_atom": 9.3, "centre_eV": -3.45, "lower_mark_eV": -5.3, "upper_mark_eV": -1.9}, "Si 3p": {"electrons_per_atom": 2.7, "centre_eV": -4.49, "lower_mark_eV": -6.2, "upper_mark_eV": -1.1}}, "states_at_the_fermi_level_per_eV_per_atom": 0.26, "mean_states_per_eV_per_atom_in_ranges_from_the_fermi_level": {"−1.5 to 0 eV": 0.37, "−0.3 to 0 eV": 0.29, "0 to 0.3 eV": 0.25, "0 to 1.5 eV": 0.29}, "shares_at_the_fermi_level_percent": {"Pd 4d": 34, "Si 3p": 25, "Y 4d": 10, "the rest": 31}, "states_at_the_fermi_level_per_eV_per_atom_of_its_element": {"Y 4d": 0.26, "Pd 4d": 0.13, "Si 3p": 0.32}}, "structure": {"cell": {"a": 4.004, "c": 20.025}, "sites": [["Y", "2a", 0, 0, 0], ["Pd", "2b", 0, 0, 0.5], ["Pd", "4d", 0, 0.5, 0.25], ["Pd", "8g", 0, 0.5, 0.108], ["Si", "4e", 0, 0, 0.3244]], "relaxed_in": "r²SCAN", "starting_structure": "a calculated one from the Alexandria database"}, "ground_state": {"method": "r²SCAN", "program": "our DFT code", "energy_above_hull_meV_per_atom": 44, "magnetic_order": "none"}, "notes_on_the_results": {"notes": ["Within 1.5 eV of the Fermi level the density of states, per eV and atom and averaged over about 0.1 eV, is highest (0.67) at −1.30 eV. Within 1.5 eV of the Fermi level it is lowest (0.16) at −0.65 eV."]}, "run_times": {"this_property": ["Our DFT code, r²SCAN single point with density of states (10 atoms, 9×9×9 k-mesh, 17×17×17 k-mesh for the density of states): 26 s on 16 vCPUs (AMD EPYC)."]}}